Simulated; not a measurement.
{"formula": "ScZr2P", "space_group": "Cmcm", "property": "magnetic moments under pressure", "method": {"name": "r²SCAN, from cells of slightly less and more volume with the shape and atoms relaxed, at 0 K", "program": "dft", "known_error": "In our tests of r²SCAN on three strongly magnetic metals, the net moment's fall with pressure was within 12% of the measured one in two of them, but three times too small in YFe₂, and in 29 crystals whose d ln m/d ln V was 1 or more, another meta-GGA found no magnetic order in half, and typically differed by a factor of two in the rest."}, "notes": ["The remaining notes are on the crystal's structure and ground state.", "r²SCAN can give a metal moments that are too large, or that the real one lacks, and can choose the wrong order."], "structure": {"cell": {"a": 3.589, "b": 10.724, "c": 8.409}, "sites": [["Sc", "4c", 0, 0.0688, 0.25], ["Zr", "8f", 0, 0.3608, 0.0465], ["P", "4c", 0, 0.7652, 0.25]], "relaxed_in": "r²SCAN", "starting_structure": "a calculated one from the Alexandria database"}, "values": {"log_moment_slope_with_log_volume": 3.11, "hydrostatic_bulk_modulus_GPa": 101}, "ground_state": {"method": "r²SCAN", "program": "dft", "energy_above_hull_meV_per_atom": 35, "magnetic_order": "antiferromagnetic"}, "notes_on_the_results": {"notes": ["With 2% less and more volume (steps of 0.02 in ln V), and the shape and atoms relaxed, in the same magnetic order, the pressure changes by +2.08 and −1.95 GPa, which is a bulk modulus of 101 GPa. Each 1% of volume changes a by 0.32%, b by 0.49% and c by 0.19%.", "The integral of the spin density's size, which is 0.21 μB per atom, changes by −6.58% when squeezed and by +5.86% when stretched, so d ln m/d ln V is 3.11."]}, "run_times": {"this_property": ["r²SCAN relaxation in a fixed cell, 6 runs (8 atoms, 576 k-points, spin-polarised): from 20 s (2 steps) to 90 s (4 steps) on 16 vCPUs, summing to 5.2 min."]}}